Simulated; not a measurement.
{"formula": "C32H24N6O2", "space_group": "P-1", "property": "effective masses", "method": {"name": "r²SCAN+rVV10 without spin–orbit coupling or phonons, as the bare bands' conductivity masses, averaged over each edge's carriers at 300 K", "program": "The DFT code and BoltzTraP2 26.3.1"}, "notes": ["A carrier's mass is the harmonic mean over directions.", "The distance to the next band is the least at one k-point, among the states within 0.1 eV of the edge.", "Coordinates of k are in the reciprocal axes of the conventional cell.", "The remaining notes are on the crystal's structure and ground state.", "In a crystal of molecules, the gap in r²SCAN+rVV10 was typically 35 to 45% narrower than by G₀W₀ in our tests."], "values": {"electron_mass_mₑ": 4.7, "electron_masses_by_direction_mₑ": {"at 11° from a": 3.0, "at 10° from the normal to the ab plane": 4.0, "at 3° from the normal to the ac plane": 19}, "electron_density_of_states_mass_mₑ": 5.2, "effective_density_of_conduction_states_at_300_K_per_cm3": 2.9e+20, "conduction_bottom_at": "near k = (−0.47, 0.13, 0.5)", "distance_to_the_next_conduction_band_eV": 0.0, "hole_mass_mₑ": 5.6, "hole_masses_by_direction_mₑ": {"at 8° from [111]": 2.9, "at 17° from a": 6.0, "at 7° from [01−1]": 34}, "hole_density_of_states_mass_mₑ": 6.3, "effective_density_of_valence_states_at_300_K_per_cm3": 4e+20, "valence_top_at": "zone-boundary point k = (−0.5, 0.5, 0.5)", "distance_to_the_next_valence_band_eV": 0.03}, "structure": {"cell": {"a": 6.171, "b": 9.912, "c": 10.047, "alpha": 91.91, "beta": 97.76, "gamma": 103.48}, "sites": [["C", "2i", 0.0053, 0.3818, 0.2446], ["C", "2i", 0.0325, 0.955, 0.2999], ["C", "2i", 0.0682, 0.2265, 0.0304], ["C", "2i", 0.1033, 0.1422, 0.9138], ["C", "2i", 0.1042, 0.7034, 0.9866], ["C", "2i", 0.1324, 0.6219, 0.8782], ["C", "2i", 0.1564, 0.993, 0.6923], ["C", "2i", 0.17, 0.3063, 0.2518], ["C", "2i", 0.2971, 0.092, 0.916], ["C", "2i", 0.3161, 0.3063, 0.3815], ["C", "2i", 0.3256, 0.0182, 0.8025], ["C", "2i", 0.3384, 0.7176, 0.4922], ["C", "2i", 0.3659, 0.3404, 0.6113], ["C", "2i", 0.4213, 0.5456, 0.011], ["C", "2i", 0.4213, 0.6863, 0.3762], ["C", "2i", 0.4735, 0.7237, 0.6154], ["H", "2i", 0.0143, 0.558, 0.6678], ["H", "2i", 0.1707, 0.9752, 0.383], ["H", "2i", 0.1687, 0.9334, 0.6025], ["H", "2i", 0.2081, 0.7148, 0.0835], ["H", "2i", 0.1687, 0.7324, 0.4869], ["H", "2i", 0.2956, 0.3654, 0.6999], ["H", "2i", 0.3145, 0.5043, 0.0859], ["H", "2i", 0.3217, 0.6829, 0.2783], ["H", "2i", 0.4222, 0.1127, 1.0054], ["H", "2i", 0.4178, 0.7475, 0.709], ["H", "2i", 0.4786, 0.9825, 0.8], ["H", "2i", 0.4833, 0.3488, 0.955], ["O", "2i", 0.2867, 0.5451, 0.8837], ["N", "2i", 0.0587, 0.8804, 0.1935], ["N", "2i", 0.2064, 0.2326, 0.1459], ["N", "2i", 0.237, 0.3384, 0.4933]], "relaxed_in": "r²SCAN+rVV10", "starting_structure": "a measured one from the Crystallography Open Database"}, "ground_state": {"method": "r²SCAN+rVV10", "program": "dft", "energy_above_hull_meV_per_atom": 227, "magnetic_order": "none"}, "notes_on_the_results": {"on_the_method": {"known_error": "We have no test on crystals of molecules or on bands as narrow as its electrons' and holes', whose masses depend strongly on the functional, and whose real carriers often hop as small polarons."}}, "run_times": {"this_property": ["r²SCAN+rVV10 single point with band energies, 6 runs (64 atoms, 16 k-points): from 11 s (bands at 2 k-points) to 86 s (bands at 320 k-points) on 16 vCPUs (Intel Xeon), summing to 5.5 min.", "BoltzTraP2, band interpolation and Boltzmann transport (64 atoms, 10 bands, 364 irreducible k-points): 5 s on 4 vCPUs (AMD EPYC).", "Together these used 88 vCPU-minutes."]}}